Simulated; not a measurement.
{"formula": "EuSn(PO4)2", "space_group": "C2/m", "property": "Mössbauer parameters", "of": {"nucleus": "151Eu"}, "method": {"name": "r²SCAN", "program": "dft", "known_error": "In our tests its isomer shifts missed 26 measured ones by 1.3 mm/s on average, of a range of 14."}, "notes": ["The parameters are for atoms at rest. Velocities are for the γ ray of 21.54 keV. The coupling is eQVzz, for the ground level's tabulated quadrupole moment Q of +903 mb (Stone, IAEA, INDC(NDS)-0833, 2021).", "The isomer shift is against EuF₃, from the density at the nucleus by a straight line that is fitted to the measured shifts of 26 sites. It spreads the shifts of Eu(II) about half as widely again as they are measured. For Eu(III) it has held only in oxides and a fluoride. Beside Cl and Br, r²SCAN left that ion partly divalent, and its shift 4 mm/s too low. We haven't compared this nucleus's calculated couplings with measured ones.", "Spin–orbit coupling is left out, which can move the gradients at and beside Eu and Sn. In our tests it moved some heavy elements' by next to nothing, and Bi's in Bi₂Se₃ by over half.", "The gradients are those of the magnetic state, whose order, uneven filling of the orbitals or slight distortion can give a site a gradient or an asymmetry that the structure's symmetry forbids.", "In a metal, Eu that is really trivalent or of intermediate valence can come out too nearly divalent, with a shift that is several mm/s too low.", "The remaining notes are on the crystal's structure and ground state.", "r²SCAN can make the volume of a compound of divalent Eu 5% too small.", "r²SCAN can choose the wrong magnetic order in a metal."], "caution": "The crystal's structure or ground state is in some doubt; see the notes after the results.", "values": {"sites": {"Eu": {"isomer_shift_mm_per_s": -15.3, "quadrupole_coupling_mm_per_s": -22.51, "Vzz_1e21_V_per_m2": -17.9, "asymmetry": 0.4, "Vzz_axis": "at 39° to its shortest bond (to O)"}}}, "structure": {"cell": {"a": 8.071, "b": 5.261, "c": 7.534, "beta": 93.47}, "sites": [["Eu", "2a", 0, 0, 0], ["Sn", "2c", 0, 0, 0.5], ["P", "4i", 0.3686, 0, 0.7193], ["O", "4i", 0.2458, 0, 0.5565], ["O", "4i", 0.2992, 0, 0.9003], ["O", "8j", 0.0203, 0.259, 0.2966]], "relaxed_in": "r²SCAN", "starting_structure": "a calculated one, made by putting other elements into a structure from the Materials Project or the Crystallography Open Database and relaxing it with the learned potential PET-OMat"}, "ground_state": {"method": "r²SCAN", "program": "dft", "energy_above_hull_meV_per_atom": 16, "magnetic_order": "ferromagnetic", "kind_of_order_is_decided_in_this_method": false}, "notes_on_the_results": {"notes": ["No hyperfine field is given, since in our tests at Eu and Gd its contact part was 3 to 8 times the whole measured field.", "The remaining notes are on the crystal's structure and ground state.", "Another structure of this formula, one built by analogy with a form of SrSnP₂O₈, in space group C2/c, lies 6 meV per atom below the crystal.", "Going by its formulas, the lowest mixture of competing phases holds more trivalent Eu than the crystal does. r²SCAN binds that ion too weakly, and so puts the crystal too low against that mixture.", "The magnetic order is undecided, since the lowest states are too close to rank with confidence.", "r²SCAN puts europium's filled 4f states too high, which often closes a gap, and then makes its magnetic order unreliable. In that functional the crystal's electrons nearly fill whole bands, so the real one may well be a semiconductor.", "Spin–orbit coupling takes the ground state's density of states at the Fermi level from 0.10 to 0.00 per eV per atom."]}, "run_times": {"this_property": ["r²SCAN single point with electric field gradients, 2 runs (12 atoms, spin-polarised): 57 s (576 k-points) and 2.1 min (1,183 k-points) on 16 vCPUs (Intel Xeon)."]}}